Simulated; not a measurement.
{"material": "amorphous Hf₀.₉Al₀.₁O₁.₉₅ on monolayer WSe₂", "family": "amorphous insulators on monolayer channels", "design": {"channel": "WSe2", "host": "Hf", "guest": "Al", "share": 0.1, "nitrogen": 0}, "what": "one periodic stack of amorphous Hf₀.₉Al₀.₁O₁.₉₅ and monolayer WSe₂, with two interfaces", "formula": "Al4Hf36W12H8O82Se24", "method": "A stack is periodic, with one perfect trigonal prismatic sheet of 12 formula units between the two faces of a film of the insulator. The film was melted and quenched alone by the learned potential PET-MAD, with every mass set to 25 u, and four hydrogens on each face, which extra anions balance (two H₂O in an oxide). Restraints kept it within 21 Å, the anions apart, and each hydrogen on an anion near its face. That potential, with D3's dispersion, laid the sheet on the film and set the stack's height. Then r²SCAN+rVV10 relaxed its atoms for up to about eight steps at Γ, and r²SCAN at one other k-point lined up the sheet and the film's middle by the potentials at their atoms. The insulator's edges are medians over 6 cells of the glass alone, which PET-MAD quenched and r²SCAN relaxed. They are from PBE0 with 1/ε∞ of exact exchange, in one snapshot of PET-MAD's zero-point and 300 K vibrations. The sheet is cut from the 2H crystal, as r²SCAN+rVV10 relaxes that. Its edges are the free sheet's in HSE06, each moved as spin–orbit coupling moves r²SCAN's. The code is our DFT code, but for the crystal, the spin–orbit shifts and the glass's ε∞, which are VASP's.", "check_against_measurements": {"summary": "This method failed its check, against 20 barriers for holes by photoemission on MoS₂ and WS₂ of one or more layers. A change of insulator was 1.31 eV off (root mean square), where 0.5 was allowed and predicting no change gives 1.28. The values were 1.0 eV off, and the worst, one each of TiO₂ and ZnO, 2.5 eV. Three changes of channel on silica were 0.95 eV off, against 0.57. Six conduction edges by internal photoemission were from 0.4 eV too low to 1.4 eV too high. These figures are from before hydrogen was tethered to the anions in the melt. The channel's gap, which the barrier for electrons subtracts, is unchecked, as are the density, the permittivity and the bonds.", "properties": {}}, "caveats": ["The barriers rest on the dipoles of the film's faces, which the potential and the assumed amount of hydrogen set, and the standard errors leave that out. The potential feels no long-range field, and nothing keeps a film unpolarised. So a stack's barriers are for the film's middle, between faces whose own can differ by 2 eV. An insulator that is grown on a sheet may meet it quite differently, and its screening of the sheet's gap isn't included.", "A stack has a gap if r²SCAN gives it over 0.3 eV at its one k-point. The others are averaged in, and the mean is unsound if they are the majority.", "By our own rule, a cell is partly crystallised if its cations' strongest Bragg peak is over half a perfect crystal's. Glassy ones have 0.15 to 0.4 of it, and some lie between.", "The hybrid's gaps of these glasses can miss those of real films by about 2 eV either way. Silica's is 9.9 eV against a measured 8.9 (Afanas'ev and Stesmans, 2000).", "The quick quench leaves defects in some films, such as molecules of water, or silicon with under four anions."], "this_stack": {"electron_barrier_ev": 1.414, "hole_barrier_ev": 2.89, "r2scan_gap_at_one_k_point_ev": 2.25}, "mean_of_all_stacks": {"electron_barrier_ev": 1.352, "hole_barrier_ev": 2.952, "percent_with_a_gap": 100.0}, "partly_crystallised": false, "strongest_bragg_peak_of_the_cations": 0.267, "closest_pair_across_without_hydrogen": {"atoms": "Se–O", "angstrom": 2.91}, "hydrogens_on_no_anion": 0, "oxygens_with_two_or_more_hydrogens": 0, "quench_ps": 14.1, "structure_from_learned_potential": {"lattice_angstrom": [[11.424, 0.0, 0.0], [-5.712, 9.894, 0.0], [0.0, 0.0, 23.534]], "sites_fractional": [["W", 0.1821, 0.6762, 0.0665], ["Se", 0.8487, 0.3421, 0.9944], ["Se", 0.8489, 0.3429, 0.1357], ["W", 0.3492, 0.0094, 0.0658], ["Se", 0.0163, 0.6765, 0.9951], ["Se", 0.0138, 0.6756, 0.1359], ["W", 0.1812, 0.1749, 0.065], ["Se", 0.8493, 0.8432, 0.9947], ["Se", 0.8489, 0.8432, 0.1362], ["W", 0.3484, 0.5112, 0.0649], ["Se", 0.0155, 0.1765, 0.9945], ["Se", 0.0158, 0.1764, 0.1358], ["W", 0.5155, 0.8433, 0.0659], ["Se", 0.181, 0.5107, 0.9954], ["Se", 0.1822, 0.509, 0.1365], ["W", 0.5172, 0.3415, 0.0651], ["Se", 0.1825, 0.0089, 0.9947], ["Se", 0.1824, 0.0105, 0.1361], ["W", 0.6824, 0.677, 0.0653], ["Se", 0.3496, 0.3419, 0.9954], ["Se", 0.3502, 0.344, 0.1337], ["W", 0.8484, 0.0095, 0.0654], ["Se", 0.5159, 0.6772, 0.9947], ["Se", 0.515, 0.6758, 0.1361], ["W", 0.6818, 0.1755, 0.0653], ["Se", 0.3484, 0.8421, 0.9952], ["Se", 0.3488, 0.8433, 0.1371], ["W", 0.8486, 0.5089, 0.0649], ["Se", 0.5156, 0.175, 0.9943], ["Se", 0.5161, 0.176, 0.1362], ["W", 0.0156, 0.8435, 0.0656], ["Se", 0.6824, 0.5097, 0.9944], ["Se", 0.6818, 0.5087, 0.1353], ["W", 0.0156, 0.3433, 0.0654], ["Se", 0.682, 0.009, 0.9946], ["Se", 0.6825, 0.01, 0.1365], ["Hf", 0.6817, 0.9594, 0.6542], ["O", 0.7458, 0.6668, 0.4436], ["O", 0.6273, 0.2334, 0.5771], ["Hf", 0.1827, 0.4954, 0.6448], ["Hf", 0.1872, 0.9846, 0.6949], ["O", 0.1685, 0.1589, 0.4551], ["Hf", 0.6597, 0.5744, 0.7834], ["Hf", 0.918, 0.1796, 0.7822], ["O", 0.5697, 0.9215, 0.2923], ["O", 0.9348, 0.6561, 0.4966], ["Hf", 0.8688, 0.049, 0.4934], ["O", 0.5083, 0.3942, 0.6231], ["Hf", 0.0127, 0.572, 0.5486], ["O", 0.4296, 0.9385, 0.3771], ["O", 0.7473, 0.4004, 0.4582], ["O", 0.1407, 0.296, 0.6533], ["Hf", 0.1356, 0.537, 0.3473], ["O", 0.5237, 0.8868, 0.7244], ["O", 0.7945, 0.0104, 0.7289], ["O", 0.0802, 0.5679, 0.4639], ["O", 0.926, 0.1759, 0.3003], ["O", 0.0949, 0.3421, 0.3842], ["O", 0.264, 0.5001, 0.7231], ["O", 0.5233, 0.18, 0.4606], ["O", 0.455, 0.6561, 0.5168], ["O", 0.9419, 0.0134, 0.8119], ["O", 0.2468, 0.4184, 0.4957], ["O", 0.335, 0.0093, 0.5451], ["O", 0.7342, 0.8625, 0.5264], ["O", 0.7769, 0.6608, 0.7066], ["O", 0.892, 0.2319, 0.4668], ["O", 0.3611, 0.9808, 0.6487], ["O", 0.8431, 0.6031, 0.2607], ["O", 0.6648, 0.0325, 0.5012], ["O", 0.0223, 0.8051, 0.7142], ["Hf", 0.0043, 0.098, 0.632], ["Hf", 0.7422, 0.8001, 0.3919], ["O", 0.5028, 0.4766, 0.8395], ["O", 0.2838, 0.4533, 0.894], ["Hf", 0.935, 0.6346, 0.6683], ["O", 0.1534, 0.174, 0.3483], ["O", 0.7438, 0.7642, 0.7986], ["O", 0.8853, 0.0014, 0.4108], ["O", 0.3028, 0.7031, 0.6621], ["Hf", 0.3398, 0.3525, 0.6867], ["O", 0.1953, 0.9514, 0.4533], ["O", 0.1232, 0.0083, 0.6113], ["Hf", 0.4408, 0.6869, 0.7117], ["Al", 0.906, 0.2612, 0.3909], ["O", 0.6245, 0.5965, 0.5547], ["O", 0.9712, 0.9147, 0.4916], ["Hf", 0.6763, 0.4054, 0.2853], ["O", 0.1028, 0.7402, 0.6026], ["O", 0.7687, 0.4931, 0.8044], ["O", 0.4034, 0.3479, 0.3649], ["O", 0.7983, 0.2202, 0.8239], ["O", 0.1069, 0.8266, 0.259], ["Hf", 0.8745, 0.8833, 0.7355], ["Hf", 0.3492, 0.2046, 0.3038], ["O", 0.4188, 0.6549, 0.7993], ["Hf", 0.6021, 0.1101, 0.3189], ["O", 0.2905, 0.7188, 0.3117], ["Hf", 0.9018, 0.5627, 0.4181], ["Hf", 0.425, 0.4613, 0.5439], ["Hf", 0.4732, 0.032, 0.7267], ["O", 0.5149, 0.53, 0.7175], ["O", 0.232, 0.0105, 0.3482], ["O", 0.004, 0.4975, 0.6416], ["Hf", 0.3807, 0.9834, 0.457], ["O", 0.0281, 0.1262, 0.5473], ["Hf", 0.8028, 0.2918, 0.6385], ["O", 0.0871, 0.3296, 0.8094], ["O", 0.5867, 0.8231, 0.4288], ["O", 0.5002, 0.3498, 0.2547], ["O", 0.8407, 0.1324, 0.6153], ["Hf", 0.3214, 0.8274, 0.5923], ["O", 0.3501, 0.1822, 0.6768], ["Hf", 0.2592, 0.336, 0.4193], ["Hf", 0.2749, 0.6037, 0.4829], ["O", 0.6378, 0.1191, 0.6706], ["Al", 0.1041, 0.2717, 0.3025], ["Hf", 0.8126, 0.7311, 0.5231], ["O", 0.7314, 0.156, 0.3785], ["O", 0.2024, 0.5965, 0.5641], ["O", 0.0611, 0.0567, 0.7133], ["O", 0.4105, 0.0601, 0.2707], ["O", 0.835, 0.6421, 0.6019], ["O", 0.6052, 0.724, 0.332], ["O", 0.522, 0.8825, 0.5891], ["O", 0.3282, 0.2375, 0.5525], ["Hf", 0.7553, 0.3293, 0.7698], ["Hf", 0.5715, 0.3618, 0.4173], ["O", 0.4595, 0.411, 0.4644], ["Hf", 0.2818, 0.4355, 0.8097], ["O", 0.9312, 0.4251, 0.3724], ["O", 0.8716, 0.3737, 0.5556], ["O", 0.0466, 0.6754, 0.3547], ["Hf", 0.4685, 0.7708, 0.3585], ["Al", 0.5655, 0.8437, 0.5148], ["O", 0.2183, 0.2467, 0.2535], ["O", 0.5648, 0.2034, 0.7684], ["O", 0.728, 0.5012, 0.3623], ["Hf", 0.0776, 0.9999, 0.3976], ["O", 0.8862, 0.2876, 0.7189], ["O", 0.8449, 0.909, 0.6467], ["Hf", 0.2723, 0.8869, 0.3024], ["O", 0.7764, 0.4302, 0.6873], ["O", 0.1404, 0.4372, 0.2831], ["O", 0.7156, 0.2618, 0.2665], ["O", 0.5976, 0.7448, 0.6585], ["O", 0.2918, 0.9674, 0.7569], ["Hf", 0.1632, 0.0484, 0.5278], ["O", 0.3072, 0.304, 0.7665], ["O", 0.3129, 0.5891, 0.3968], ["O", 0.3621, 0.5047, 0.6204], ["Hf", 0.7179, 0.23, 0.5012], ["Hf", 0.438, 0.1804, 0.6009], ["O", 0.3691, 0.8203, 0.497], ["Al", 0.9723, 0.7366, 0.3045], ["Hf", 0.6403, 0.5939, 0.6415], ["O", 0.9249, 0.8287, 0.3512], ["O", 0.5433, 0.2448, 0.346], ["H", 0.8874, 0.2109, 0.2733], ["H", 0.6254, 0.901, 0.2684], ["H", 0.8788, 0.6182, 0.2221], ["H", 0.2589, 0.3033, 0.2205], ["H", 0.4789, 0.7151, 0.8278], ["H", 0.3739, 0.4958, 0.909], ["H", 0.883, 0.9554, 0.8414], ["H", 0.485, 0.3866, 0.8482]]}, "structure_after_r2scan": {"lattice_angstrom": [[11.424, 0.0, 0.0], [-5.712, 9.894, 0.0], [0.0, 0.0, 23.534]], "sites_fractional": [["W", 0.1886, 0.6725, 0.0689], ["Se", 0.8554, 0.3392, 0.9966], ["Se", 0.8562, 0.3399, 0.1388], ["W", 0.3557, 0.007, 0.0685], ["Se", 0.023, 0.6735, 0.9973], ["Se", 0.0209, 0.6722, 0.1388], ["W", 0.1877, 0.1721, 0.0675], ["Se", 0.8556, 0.8396, 0.9972], ["Se", 0.8552, 0.8396, 0.1394], ["W", 0.3548, 0.5071, 0.0672], ["Se", 0.0216, 0.1732, 0.9965], ["Se", 0.0219, 0.1733, 0.1387], ["W", 0.5222, 0.8397, 0.0686], ["Se", 0.1877, 0.5079, 0.997], ["Se", 0.1892, 0.5057, 0.1394], ["W", 0.5228, 0.3381, 0.0677], ["Se", 0.1887, 0.0056, 0.997], ["Se", 0.189, 0.0079, 0.1393], ["W", 0.6886, 0.6729, 0.0681], ["Se", 0.3561, 0.3383, 0.9973], ["Se", 0.3559, 0.34, 0.1369], ["W", 0.8554, 0.0063, 0.0681], ["Se", 0.5227, 0.6741, 0.9969], ["Se", 0.5214, 0.672, 0.1391], ["W", 0.6888, 0.173, 0.068], ["Se", 0.3551, 0.8393, 0.9979], ["Se", 0.3554, 0.8403, 0.1399], ["W", 0.8555, 0.5057, 0.0675], ["Se", 0.5221, 0.1718, 0.9967], ["Se", 0.5229, 0.1731, 0.1393], ["W", 0.0223, 0.8401, 0.0684], ["Se", 0.6887, 0.5062, 0.9968], ["Se", 0.6879, 0.5042, 0.1384], ["W", 0.0227, 0.3404, 0.0677], ["Se", 0.6884, 0.0059, 0.9973], ["Se", 0.6892, 0.0068, 0.1394], ["Hf", 0.6815, 0.955, 0.6506], ["O", 0.7471, 0.6666, 0.4437], ["O", 0.6272, 0.2303, 0.5722], ["Hf", 0.1826, 0.4936, 0.6441], ["Hf", 0.1884, 0.9805, 0.6922], ["O", 0.1627, 0.1583, 0.4542], ["Hf", 0.6599, 0.5714, 0.7817], ["Hf", 0.9182, 0.1783, 0.7781], ["O", 0.5801, 0.9349, 0.2963], ["O", 0.9374, 0.6608, 0.4964], ["Hf", 0.8696, 0.0502, 0.4938], ["O", 0.5086, 0.3922, 0.6211], ["Hf", 0.0115, 0.5702, 0.547], ["O", 0.4262, 0.9419, 0.3775], ["O", 0.7411, 0.4082, 0.459], ["O", 0.141, 0.2938, 0.652], ["Hf", 0.1321, 0.5468, 0.3489], ["O", 0.5281, 0.8852, 0.7222], ["O", 0.8031, 0.0121, 0.7223], ["O", 0.0817, 0.5718, 0.4633], ["O", 0.9114, 0.1974, 0.3158], ["O", 0.1007, 0.3549, 0.3843], ["O", 0.265, 0.4986, 0.7218], ["O", 0.5154, 0.1814, 0.4593], ["O", 0.4554, 0.6564, 0.5161], ["O", 0.94, 0.0102, 0.8082], ["O", 0.2451, 0.4206, 0.4969], ["O", 0.3334, 0.0084, 0.5442], ["O", 0.7327, 0.8616, 0.5247], ["O", 0.7781, 0.6553, 0.7052], ["O", 0.8967, 0.2313, 0.4641], ["O", 0.3641, 0.9808, 0.6468], ["O", 0.8401, 0.6022, 0.2615], ["O", 0.665, 0.0328, 0.5004], ["O", 0.0216, 0.803, 0.7126], ["Hf", 0.0032, 0.0951, 0.6314], ["Hf", 0.7375, 0.7979, 0.3921], ["O", 0.5038, 0.4746, 0.8379], ["O", 0.2805, 0.4416, 0.8933], ["Hf", 0.9358, 0.6314, 0.6668], ["O", 0.1362, 0.1695, 0.3474], ["O", 0.7398, 0.7615, 0.7947], ["O", 0.8772, 0.9979, 0.4106], ["O", 0.3037, 0.7015, 0.6617], ["Hf", 0.3383, 0.3493, 0.686], ["O", 0.1942, 0.9535, 0.4515], ["O", 0.1222, 0.0053, 0.6095], ["Hf", 0.4427, 0.6848, 0.7107], ["Al", 0.8987, 0.2647, 0.3892], ["O", 0.6259, 0.5975, 0.5543], ["O", 0.9695, 0.9164, 0.4902], ["Hf", 0.6699, 0.4067, 0.2844], ["O", 0.1041, 0.74, 0.6031], ["O", 0.7728, 0.4923, 0.7994], ["O", 0.393, 0.3491, 0.3646], ["O", 0.7939, 0.2135, 0.8183], ["O", 0.1035, 0.8317, 0.2585], ["Hf", 0.8761, 0.8786, 0.7326], ["Hf", 0.3408, 0.2097, 0.3032], ["O", 0.4182, 0.6516, 0.7984], ["Hf", 0.5938, 0.1142, 0.3247], ["O", 0.2898, 0.725, 0.3113], ["Hf", 0.8938, 0.5678, 0.4179], ["Hf", 0.4254, 0.4639, 0.5433], ["Hf", 0.4756, 0.0294, 0.7241], ["O", 0.5158, 0.5262, 0.7161], ["O", 0.2278, 0.0162, 0.3471], ["O", 0.0022, 0.4934, 0.638], ["Hf", 0.3773, 0.9843, 0.4578], ["O", 0.0305, 0.1261, 0.547], ["Hf", 0.8011, 0.2867, 0.6324], ["O", 0.0852, 0.3306, 0.8061], ["O", 0.5829, 0.8236, 0.4286], ["O", 0.4933, 0.3495, 0.2539], ["O", 0.8397, 0.127, 0.6104], ["Hf", 0.321, 0.825, 0.5916], ["O", 0.3472, 0.1797, 0.6738], ["Hf", 0.2545, 0.3376, 0.4213], ["Hf", 0.2748, 0.6064, 0.4826], ["O", 0.6382, 0.1153, 0.6665], ["Al", 0.0961, 0.2833, 0.3081], ["Hf", 0.8142, 0.7331, 0.5236], ["O", 0.7142, 0.1781, 0.3914], ["O", 0.2028, 0.5977, 0.5638], ["O", 0.0632, 0.0532, 0.7113], ["O", 0.4106, 0.063, 0.272], ["O", 0.8371, 0.6389, 0.6001], ["O", 0.6014, 0.7244, 0.3317], ["O", 0.5211, 0.8788, 0.5876], ["O", 0.3296, 0.2374, 0.5501], ["Hf", 0.7561, 0.3274, 0.7645], ["Hf", 0.5663, 0.3635, 0.417], ["O", 0.4556, 0.4148, 0.4633], ["Hf", 0.2797, 0.4324, 0.8088], ["O", 0.9277, 0.4312, 0.3747], ["O", 0.872, 0.3711, 0.5503], ["O", 0.0434, 0.681, 0.3547], ["Hf", 0.4669, 0.7738, 0.3577], ["Al", 0.5647, 0.8439, 0.5129], ["O", 0.2158, 0.2713, 0.2581], ["O", 0.5649, 0.205, 0.7626], ["O", 0.7204, 0.5017, 0.3613], ["Hf", 0.0712, 0.0005, 0.3967], ["O", 0.8877, 0.2854, 0.7141], ["O", 0.8466, 0.9014, 0.6427], ["Hf", 0.2684, 0.8912, 0.3021], ["O", 0.7731, 0.4243, 0.6819], ["O", 0.1212, 0.4427, 0.2838], ["O", 0.7142, 0.2635, 0.2726], ["O", 0.5993, 0.7414, 0.6576], ["O", 0.2935, 0.9622, 0.7538], ["Hf", 0.1635, 0.0497, 0.5267], ["O", 0.3054, 0.301, 0.7655], ["O", 0.3128, 0.5978, 0.397], ["O", 0.362, 0.5039, 0.6199], ["Hf", 0.7178, 0.2292, 0.4931], ["Hf", 0.4406, 0.1818, 0.5985], ["O", 0.369, 0.8208, 0.4966], ["Al", 0.9689, 0.7393, 0.3033], ["Hf", 0.6419, 0.5901, 0.6405], ["O", 0.9189, 0.8276, 0.3506], ["O", 0.5307, 0.2481, 0.3454], ["H", 0.8699, 0.2309, 0.2889], ["H", 0.6328, 0.9182, 0.269], ["H", 0.8726, 0.6155, 0.2225], ["H", 0.2575, 0.3378, 0.2283], ["H", 0.4815, 0.7076, 0.8271], ["H", 0.3704, 0.481, 0.9087], ["H", 0.885, 0.9553, 0.8393], ["H", 0.4849, 0.3863, 0.8503]]}, "definitions": "The barrier for holes is the channel's valence edge less the insulator's, and that for electrons is the insulator's conduction edge less the channel's. By our own rule, the glass's valence edge passes over one filled level for every 20 anions, which in oxides usually puts it 0.2 to 0.7 eV under the highest, and with nitrogen can put it further. Its conduction edge passes over up to as many empty levels that are spread over fewer than ten atoms.", "run_times": ["r²SCAN and HSE06 on the channel in our DFT code, 2 runs (3 to 12 atoms): 24 to 45 s each on 16 vCPUs (AMD EPYC, Intel Xeon).", "melt, quench and vibrations of the glass with PET-MAD, 6 runs (103 atoms): 2,058 to 2,235 s each on 4 vCPUs (AMD EPYC).", "r²SCAN relaxation of the glass in our DFT code, 6 runs (103 atoms): 117 to 565 s each on 16 vCPUs (AMD EPYC, Intel Xeon).", "levels of the glass in our DFT code, once with HSE06 and twice with dielectric-dependent PBE0, 6 runs (103 atoms): 446 to 1,844 s each on 16 vCPUs (AMD EPYC, Intel Xeon).", "melt and quench of the film with PET-MAD, 16 runs (130 atoms): 1,021 to 3,167 s each on 4 vCPUs (AMD EPYC, Intel Xeon).", "relaxation of the sheet on the film with PET-MAD and D3, 16 runs (166 atoms): 396 to 770 s each on 4 vCPUs (AMD EPYC, Intel Xeon).", "r²SCAN+rVV10 relaxation of the stack in our DFT code, 16 runs (166 atoms): 118 to 363 s each on 16 vCPUs (AMD EPYC, Intel Xeon)."]}